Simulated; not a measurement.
{"formula": "Ba2AgCuS2F2", "space_group": "P-4m2", "property": "band gap", "method": {"name": "HSE06, without phonons or spin–orbit coupling, but for the values that name the coupling", "program": "dft", "known_error": "In our tests on 80 compounds of Cu or Ag, HSE06 missed the measured gap by 0.35 eV on average, and was usually too narrow."}, "values": {"band_gap_eV": 2.71, "gap_type": "direct", "valence_top_at": "Γ", "conduction_bottom_at": "Γ", "least_direct_gap_eV": 2.71, "band_gap_with_spin_orbit_eV": 2.69}, "structure": {"cell": {"a": 4.184, "c": 9.2}, "sites": [["Ag", "1a", 0, 0, 0], ["Ba", "2g", 0, 0.5, 0.3279], ["Cu", "1b", 0.5, 0.5, 0], ["S", "2g", 0, 0.5, 0.8383], ["F", "1c", 0.5, 0.5, 0.5], ["F", "1d", 0, 0, 0.5]], "relaxed_in": "r²SCAN", "starting_structure": "a calculated one from the Open Quantum Materials Database"}, "ground_state": {"method": "r²SCAN", "program": "dft", "energy_above_hull_meV_per_atom": 32, "band_gap_eV": 1.92, "magnetic_order": "none"}, "notes_on_the_results": {"notes": ["The gap with spin–orbit coupling is HSE06's, less the 0.02 eV that the coupling takes from the gap in r²SCAN on this structure."]}, "run_times": {"this_property": ["HSE06 single point (8 atoms, 64 k-points): 16 s on 16 vCPUs (AMD EPYC).", "r²SCAN+SOC single point with band energies (8 atoms, 64 k-points, with a search for the band edges over many further k-points): 22 s on 16 vCPUs (AMD EPYC).", "Together these used 10 vCPU-minutes.", "Of these, the runs added for a study of the band edges with spin–orbit coupling (methods run: r²SCAN+SOC) used 5.9 vCPU-minutes.", "A calculation may also rest on runs that weren't added for it."]}}